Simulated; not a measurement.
{"formula": "Ba2PtO3", "space_group": "Immm", "property": "orbital make-up of the electronic states", "method": {"name": "r²SCAN, with Löwdin's projections of the states", "program": "our DFT code", "known_error": "In our tests on 61 crystals, our DFT code and VASP agreed within 0.05 eV on a centre and 1 point on a share nine times in ten, but another choice of orbitals often changes a share by 10 to 60% of itself, and typically moves a centre by 0.1 eV, or by 0.3 for an early metal's d and 0.7 for a metal's p."}, "notes": ["Our DFT code projects the states on free atoms' orbitals, made orthogonal by Löwdin's method, and our own script averages over energy, so counts and shares are approximate.", "A shell's centre is the mean energy of the middle 80% of its filled states, over all its element's atoms, and its marks are the means around their 10% and 90% points. Its count includes its share of the bonds, so a formally empty shell has one too.", "What a shell has below the lowest energy that is counted, as in the 2s bands of N, O and F, is left out, so its count can be short.", "Energies are from the valence-band top, and states are counted down to −12 eV, or −17 for Ba 5p. A shell may have gaps between its marks, so its centre is a mean and needn't be a level. Weight in a distant band can pull a mark far out, and the centre too.", "The shares of the highest filled and the lowest empty state are means over any states that are degenerate with them. Those within 0.3 eV can differ, since a flatter band nearby can outweigh that state.", "The rest of the states lies in shells that aren't named, such as most elements' outer s, or in no orbital, as between the atoms. Most metals' empty p shells aren't projected on, so their neighbours' counts and shares take in part of that weight.", "The empty d shell of Ba is projected on for the shares, and not for the counts.", "The d shell of Ba is wide enough to take in part of the neighbours' states, so its weight in the filled states can be too high.", "These states are calculated without spin–orbit coupling, which would split Ba 5p and Pt 5d."], "caution": "The crystal's structure or ground state is in some doubt; see the notes after the results.", "values": {"filled_shells": {"Ba 5p": {"electrons_per_atom": 5.9, "centre_eV": -12.22, "lower_mark_eV": -12.7, "upper_mark_eV": -11.1}, "Pt 5d": {"electrons_per_atom": 8.3, "centre_eV": -3.07, "lower_mark_eV": -5.6, "upper_mark_eV": -0.7}, "O 2p": {"electrons_per_atom": 5.1, "centre_eV": -3.26, "lower_mark_eV": -5.7, "upper_mark_eV": -1.1}}, "shares_within_0.3_eV_of_the_valence_band_top_percent": {"O 2p": 47, "Pt 5d": 47, "Ba 5d": 3, "the rest": 3}, "shares_within_0.3_eV_of_the_conduction_band_bottom_percent": {"Pt 5d": 59, "O 2p": 13, "Ba 5d": 4, "the rest": 25}, "shares_of_the_highest_filled_state_percent": {"O 2p": 51, "Pt 5d": 45, "Ba 5d": 1, "the rest": 3}, "shares_of_the_lowest_empty_state_percent": {"Pt 5d": 62, "O 2p": 9, "Ba 5d": 3, "the rest": 26}}, "structure": {"cell": {"a": 3.903, "b": 4.079, "c": 13.294}, "sites": [["Ba", "4i", 0, 0, 0.3548], ["Pt", "2a", 0, 0, 0], ["O", "2d", 0.5, 0, 0.5], ["O", "4i", 0, 0, 0.1554]], "relaxed_in": "r²SCAN", "starting_structure": "a calculated one, made by putting other elements into a structure from the Materials Project or the Crystallography Open Database and relaxing it with the learned potential PET-OMat"}, "ground_state": {"method": "r²SCAN", "program": "our DFT code", "energy_above_hull_meV_per_atom": 0, "magnetic_order": "none"}, "notes_on_the_results": {"notes": ["The highest energy at which Ba 5p holds most of the states is −11.74 eV, and the next band begins 3.75 eV above that.", "The remaining notes are on the crystal's structure and ground state.", "In r²SCAN, a gap as narrow as this crystal's is often half the real one, or less."]}, "run_times": {"this_property": ["Our DFT code, r²SCAN single point with density of states, 2 runs (6 atoms, 8×8×8 k-mesh, 15×15×15 k-mesh for the density of states): 14 s each on 16 vCPUs (AMD EPYC).", "Of these, the runs added for the analysis of the shells (methods run: r²SCAN) used 3.7 vCPU-minutes.", "Of these, the runs added for the analysis of the band edges (methods run: r²SCAN) used 3.7 vCPU-minutes.", "A calculation may also rest on runs that weren't added for it."]}}